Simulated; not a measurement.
{"formula": "Cs2SO4", "space_group": "Pnma", "property": "point defect", "of": {"defect": "Ca on Cs's site", "site": ["Cs", "4c", 0.3264, 0.25, 0.9086]}, "method": {"name": "DD-RSH-CAM supercell at one k-point, with the atoms held where r²SCAN left them after a search in PBEsol, and corrected for its size", "program": "VASP 6.6.1, with our DFT code for the band gap and the permittivities, and pydefect 0.10.1 for the correction", "known_error": "Seventeen donors' levels were 0.19 eV from measured ones on average, but the six deeper than 0.1 eV were 0.4 off and the worst 1.7."}, "notes": ["VASP then ran DD-RSH-CAM on four of the defect's structures and on the perfect cell, with the atoms held. Those are the states that were stable in r²SCAN or might become so, and the hybrid hasn't tested any other charge. The valence-band top is the perfect cell's highest level, moved by r²SCAN's step from its k-point to the true top, and the gap of 9.9 eV is DD-RSH-CAM's by our DFT code. DD-RSH-CAM's share of exact exchange falls from 100% at short range to 40% at long range, which is the inverse of the crystal's electronic permittivity, and is half way between at 0.4 Å.", "Only the nearest neighbours are listed, so longer bonds may be left out.", "The remaining notes are on the crystal's structure and ground state.", "The gap in r²SCAN is typically 20 to 30% too narrow, by our tests."], "caution": "Some of these results are doubtful; see the notes after them.", "structure": {"cell": {"a": 8.279, "b": 6.259, "c": 10.962}, "sites": [["Cs", "4c", 0.0121, 0.25, 0.1982], ["Cs", "4c", 0.3264, 0.25, 0.9086], ["S", "4c", 0.2587, 0.25, 0.5828], ["O", "4c", 0.2026, 0.25, 0.4536], ["O", "4c", 0.4376, 0.25, 0.5881], ["O", "8d", 0.1949, 0.056, 0.6448]], "relaxed_in": "r²SCAN", "starting_structure": "a measured one from the Crystallography Open Database"}, "values": {"host_band_gap_eV": 9.92, "stable_charges": [1, 0, -1], "further_charges_may_be_stable": true, "transition_levels": [{"charges": "+1/0", "above_valence_band_eV": 8.29, "below_conduction_band_eV": 1.62}, {"charges": "0/-1", "above_valence_band_eV": 9.06, "below_conduction_band_eV": 0.85}]}, "ground_state": {"method": "r²SCAN", "program": "our DFT code", "energy_above_hull_meV_per_atom": 0, "magnetic_order": "none"}, "notes_on_the_results": {"notes": ["Charges from +1 to −1 were calculated, in a supercell of 56 atoms whose images lie 10.4 Å apart. There, at one mean-value k-point, away from Γ, VASP relaxed 13 defect structures with PBEsol, and then, with r²SCAN, the best at each charge that the defect held. A relaxation stops, often at its first step in the second functional, once it is predicted to gain under 4 meV more in the first or 8 meV in the second, and that gain is counted. One that runs out of steps may have up to 50 meV left. The size correction (after Kumagai and Oba) uses a static permittivity of 6.4 to 7.0 by axis. Of two sites it is on the one that is lowest at a charge of +1, by 0.06 eV in PBEsol. Its other charges were started only there, and on another site its levels may differ.", "As the Fermi level rises through the gap, the defect's charge goes from +1 to 0, then −1. (+1/0) lies 8.29 eV above the valence-band top and 1.62 eV below the conduction-band bottom. (0/−1) lies 9.06 eV above the valence-band top and 0.85 eV below the conduction-band bottom.", "Counting from the valence-band top, the study from r²SCAN's energies, in HSE06's gap of 7.0 eV, has (+1/0) at 5.22 eV. That puts (+1/0) 1.80 eV below HSE06's conduction-band bottom. That study's energy at a charge of 0 isn't plain r²SCAN's, whose self-interaction tends to spread a carrier. The trapped electron's energy is taken from its orbital, as calculated in the same structure without that carrier.", "At a charge of +1, it has 7 O at 2.28 to 3.71 Å and 4 S at 3.05 to 3.69 Å, where Cs had 11 O at 3.18 to 3.63 Å and 4 S at 3.58 to 3.73 Å (of which 4 O are now 3.53 to 4.15 Å away), and lies 0.8 Å off the site, and 3 O atoms have moved 1.3 to 1.7 Å towards the defect's site. At a charge of 0, with one unpaired electron and 67% of the atoms' spin on four Cs, it has 7 O at 2.17 to 3.73 Å and 4 S at 3.06 to 3.66 Å, where Cs had 11 O at 3.18 to 3.63 Å and 4 S at 3.58 to 3.73 Å (of which 4 O are now 3.54 to 4.22 Å away), and lies 0.9 Å off the site, and 2 O atoms have moved 2.0 to 2.1 Å towards the defect's site. At a charge of −1, it has 4 O at 2.51 to 2.55 Å and 2 S at 3.06 to 3.10 Å, where Cs had 11 O at 3.18 to 3.63 Å and 4 S at 3.58 to 3.73 Å (of which 2 S are now 4.68 to 4.74 Å away and 7 O are now 3.64 to 4.74 Å away), and lies 1.3 Å off the site.", "At a charge of 0, DD-RSH-CAM leaves a force of 2.3 eV/Å, net of any in the perfect cell, on an atom, so that state might gain up to some tenths of an eV by relaxing. With self-interaction taken out, the study in r²SCAN traps an electron 1.80 eV from the conduction-band bottom, at a charge of 0. Methods can differ by half an eV or more on such a carrier, even on one structure.", "No starting structure put a second electron into the first one's distortion, so a state with two may lie lower than any here, which would deepen its level or add one.", "In the study in r²SCAN, the last electron at a charge of −1 is bound hardly more deeply, if at all, than one that traps itself in the perfect crystal, which gains 0.71 eV with its self-interaction avoided. So it may belong or pass to the host, and that charge may not be stable. In our tests on nine oxides of Zn, Cd or main-group metals, DD-RSH-CAM's gap was always wider than the measured one, by 0.7 eV on average. So this gap may be too wide, and levels may lie nearer one edge or both than is given.", "The remaining notes are on the crystal's structure and ground state.", "Learned potentials relaxed some other structures of this formula and put them higher, and DFT didn't calculate them, so one may still be lower."]}, "run_times": {"this_property": ["Our DFT code, r²SCAN DFPT permittivity and Born charges with their ground state (28 atoms, 24 k-points, further k-points of its own for the field's response): 20 s on 16 vCPUs (AMD EPYC).", "Our DFT code, RPA@r²SCAN dielectric matrix at one q-point with its ground state (28 atoms, 2 k-points, 2,369 empty bands, 100 eV screening cutoff): 3.2 min on 16 vCPUs (Intel Xeon).", "Our DFT code, DD-RSH-CAM single point (28 atoms, 12 k-points): 1.8 min on 16 vCPUs (Intel Xeon).", "Our DFT code, DD-RSH-CAM's screened stand-in single point with band energies (28 atoms, 12 k-points, bands at 1 k-point): 3.2 min on 16 vCPUs (Intel Xeon).", "Our DFT code, r²SCAN single point (28 atoms, 24 k-points): 21 s on 4 vCPUs (Intel Xeon).", "Our DFT code, HSE06 single point with band energies (28 atoms, 12 k-points, bands at 1 k-point): 99 s on 16 vCPUs (Intel Xeon).", "Our DFT code, r²SCAN single point with band energies (28 atoms, 54 k-points, bands at 4 k-points): 9 s on 16 vCPUs (AMD EPYC).", "Our DFT code, r²SCAN DFPT Γ-point phonons, permittivity and Born charges with their ground state (28 atoms, 24 k-points, further k-points of its own for the field's response): 76 s on 16 vCPUs (AMD EPYC).", "pydefect, finite-size charge corrections, 21 runs: 2 to 3 s each on 4 vCPUs, summing to 55 s.", "Its runs, timed or not, include those on the perfect crystal, and the semilocal search for the defect's structures."]}}